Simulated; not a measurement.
{"formula": "Rh2IrSn4", "space_group": "C2/m", "property": "Bader charges", "method": {"name": "r²SCAN, with Bader's analysis of the density", "program": "our DFT code", "known_error": "In our tests on over 100 crystals, our DFT code's and VASP's mean charges of an element differed by 0.01 e in the median, and by about 0.3 e at most, in perchlorates, where our DFT code's match a calculation with all the electrons."}, "notes": ["Sites are numbered by element in the order of the structure's list, and are given only where an element's atoms differ by 0.05 e or more.", "A Bader charge is not an oxidation state: in a salt it's usually smaller, and in an alloy it also counts how the atoms share the space.", "Our own script averages the atoms' charges, and gives any maximum of the density on a bond between two like atoms of a non-metal or metalloid to those atoms.", "Electrons between the atoms, as in an electride, count as an atom's unless the density has a maximum there.", "The values leave out spin–orbit coupling."], "values": {"mean_charges_e": {"Rh": -0.75, "Ir": -1.14, "Sn": 0.66}, "charges_of_unlike_sites_e": {"Sn1": 0.63, "Sn2": 0.69}, "mean_basin_volumes_Å3": {"Rh": 19.7, "Ir": 22.8, "Sn": 21.3}}, "structure": {"cell": {"a": 13.053, "b": 3.894, "c": 6.302, "beta": 113.06}, "sites": [["Rh", "4i", 0.2451, 0, 0.3024], ["Ir", "2a", 0, 0, 0], ["Sn", "4i", 0.1555, 0, 0.8281], ["Sn", "4i", 0.403, 0, 0.7069]], "relaxed_in": "r²SCAN", "starting_structure": "a calculated one from the Alexandria database"}, "ground_state": {"method": "r²SCAN", "program": "our DFT code", "energy_above_hull_meV_per_atom": 48, "magnetic_order": "none"}, "run_times": {"this_property": ["Our DFT code, r²SCAN single point with Bader charges (7 atoms, 640 k-points): 13 s on 16 vCPUs (AMD EPYC)."]}}